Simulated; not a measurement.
{"formula": "CdSiP2", "space_group": "I-42d", "property": "relaxed structure and ground state", "method": {"name": "SCAN", "program": "VASP 6.6.1", "in_general": "The crystal is relaxed with density functional theory in VASP, a plane-wave PAW code, using SCAN, a meta-GGA functional, with spin. DFT starts from a learned potential's guess (PET-MAD or PET-OMat) where that lies near the starting structure, and from the starting structure too where the guess goes far. A few collinear magnetic orders are tried wherever a moment survives, and the relaxation keeps the starting symmetry unless such an order lowers it. All this is at 0 K, for perfectly ordered crystals, without zero-point energy, spin–orbit coupling, a Hubbard U or long-range dispersion forces. VASP gives the energies, forces and stresses, and our own optimiser moves the atoms and the cell, with the stress corrected for the finite cutoff."}, "values": {"volume_Å3_per_atom": 21.04, "density_g_per_cm3": 3.99, "formation_energy_eV_per_atom": -0.277, "band_gap_eV": 1.61, "least_direct_gap_eV": 1.61, "magnetic_order": "none"}, "structure": {"cell": {"a": 5.665, "c": 10.491}, "sites": [["Cd", "4a", 0, 0, 0], ["Si", "4b", 0, 0, 0.5], ["P", "8d", 0.2952, 0.25, 0.125]], "relaxed_in": "SCAN", "starting_structure": "a calculated one from the Open Quantum Materials Database", "before_relaxation": {"space_group": "I-42d", "cell": {"a": 5.714, "c": 10.494}, "sites": [["Cd", "4a", 0, 0, 0], ["Si", "4b", 0, 0, 0.5], ["P", "8d", 0.296, 0.25, 0.125]]}}, "notes_on_the_results": {"notes": ["Relaxed CdSiP₂: space group I-42d, 8 atoms in the primitive cell, 21.04 Å³ per atom, 3.99 g/cm³", "Neighbours: Cd has 4 P at 2.55 Å [CdP₄ tetrahedron, angles 105 to 118°]. Si has 4 P at 2.25 Å [SiP₄ tetrahedron]. P has 2 Si at 2.25 Å (118° apart) and 2 Cd at 2.55 Å. The shortest Cd–Cd distance is 3.86 Å, Cd–Si 3.86 Å and Si–Si 3.86 Å.", "Formation energy: −0.277 eV per atom, from hcp Cd (space group P6_3/mmc), Si (space group Fd-3m) and black P (space group Cmce; measured enthalpies usually start from red P or else from white P, which lies higher).", "Magnetism: no moments survive from a start with parallel spins.", "Band gap (SCAN): 1.61 eV, direct, at Γ."]}, "run_times": {"this_calculation": ["VASP, SCAN single point, 2 runs (8 atoms): 1.7 min (147 k-points) and 1.9 min (32 k-points, spin-polarised, light settings) on 4 vCPUs (AMD EPYC).", "The learned potential PET-OMat, finite-difference Hessian to precondition DFT's relaxation (8 atoms): 7 s on 4 vCPUs (AMD EPYC).", "VASP, SCAN relaxation (8 atoms, 32 k-points, 3 steps): 3.7 min on 4 vCPUs (AMD EPYC).", "VASP, SCAN single point with band energies (8 atoms, 75 k-points, bands at 53 k-points): 7.0 min on 4 vCPUs (AMD EPYC).", "Together these used 58 vCPU-minutes."]}}